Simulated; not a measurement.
{"formula": "Al2Ge2O7", "space_group": "C2/c", "property": "electronic permittivity and Born charges", "method": {"name": "HSE06 perturbation theory, with the ions held, on the structure from r²SCAN", "program": "dft", "known_error": "In our tests of HSE06 on 19 crystals without moments, the electronic permittivity was typically 2% from the measured one, and at worst 35% too low."}, "notes": ["The indices and the reflectance, at normal incidence, hold well below the gap and above the vibrations, and the polarisability is by Clausius and Mossotti's relation. A single permittivity is a mean over directions, and the single index and the reflectance follow from the mean electronic permittivity. The principal indices are listed lowest first, and the birefringence is their spread.", "Tensors have x along a and y in the plane of a and b, and a Born tensor is that of the atom at its site's listed position, with a row for each direction of the field. An element's sites are numbered in the structure's order.", "The structure's stability wasn't tested in HSE06.", "The remaining notes are on the crystal's structure and ground state.", "The gap in r²SCAN is typically 20 to 30% too narrow, by our tests."], "structure": {"cell": {"a": 7.159, "b": 7.741, "c": 9.715, "beta": 110.49}, "sites": [["Al", "8f", 0.1707, 0.0769, 0.4788], ["Ge", "8f", 0.2407, 0.2517, 0.7946], ["O", "4e", 0, 0.6659, 0.25], ["O", "8f", 0.1008, 0.0831, 0.1026], ["O", "8f", 0.2111, 0.2723, 0.3714], ["O", "8f", 0.2133, 0.4313, 0.1014]], "relaxed_in": "r²SCAN", "starting_structure": "a measured one from the Crystallography Open Database"}, "values": {"electronic_permittivity": 2.88, "refractive_index": 1.7, "principal_refractive_indices": [1.686, 1.696, 1.707], "birefringence": 0.021, "reflectance_below_the_gap": 0.067, "electronic_polarisability_Å3_per_formula_unit": 11.6, "electronic_permittivity_tensor": [[2.85, 0, -0.02], [0, 2.88, 0], [-0.02, 0, 2.91]], "born_charges_e": [{"site": "Al", "mean": 2.96, "tensor": [[2.72, 0.24, -0.21], [-0.05, 3.13, -0.09], [-0.23, 0, 3.03]]}, {"site": "Ge", "mean": 3.42, "tensor": [[3.56, 0.08, 0.01], [0.3, 3.32, -0.02], [0.01, 0, 3.38]]}, {"site": "O1", "mean": -1.74, "tensor": [[-2.79, 0, -0.45], [0, -1.2, 0], [-0.42, 0, -1.24]]}, {"site": "O2", "mean": -1.89, "tensor": [[-1.93, -0.17, -0.29], [-0.24, -1.92, -0.54], [-0.21, -0.54, -1.83]]}, {"site": "O3", "mean": -1.89, "tensor": [[-1.54, -0.27, 0.52], [-0.22, -1.8, -0.17], [0.36, -0.14, -2.32]]}, {"site": "O4", "mean": -1.73, "tensor": [[-1.41, -0.22, 0.19], [-0.38, -2.14, 0.43], [0.28, 0.46, -1.65]]}]}, "ground_state": {"method": "r²SCAN", "program": "dft", "energy_above_hull_meV_per_atom": 28, "magnetic_order": "none"}, "notes_on_the_results": {"notes": ["The field's k-mesh was a little too coarse. So the response is corrected by two thirds of the change that r²SCAN shows from that mesh to a converged one, since HSE06's electronic permittivity changed by about that share in our tests. Uncorrected, its mean is 2.87."]}, "run_times": {"this_property": ["HSE06 single point (22 atoms, 12 k-points): 34 s on 16 vCPUs (Intel Xeon).", "HSE06 DFPT permittivity and Born charges with their ground state (22 atoms, 12 k-points): 6.8 min on 16 vCPUs (AMD EPYC).", "r²SCAN DFPT permittivity and Born charges with their ground state, 2 runs (22 atoms): 31 s (12 k-points) and 2.0 min (45 k-points, 96-point k-mesh for the field's response in a reduced basis) on 16 vCPUs (AMD EPYC).", "Together these used 2.6 vCPU-hours."]}}